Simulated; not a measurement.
{"formula": "Zn2SiO4", "space_group": "Pnma", "property": "point defect", "of": {"defect": "Ni on Zn's site"}, "method": {"name": "r²SCAN supercell at one k-point, searched from several starting structures in PBEsol, corrected for its size, and set against HSE06's band edges", "program": "VASP 6.6.1, with our DFT code for the band edges and the permittivity, and pydefect 0.10.1 for the correction", "known_error": "Twenty-nine levels of Ti to Cu, nearly all in tetrahedral semiconductors, were 0.2 eV from measured ones on average, but both in gaps of over 3.5 eV were 0.8 too high; formation energies were 0.5 eV off for Schottky and Frenkel pairs, nearly all in halides, and a like calculation of neutral oxygen vacancies was 0.8 eV off."}, "notes": ["Charges from +2 to −2 were calculated, in a supercell of 112 atoms whose images lie 12.1 Å apart. There, at one mean-value k-point, away from Γ, VASP relaxed 26 defect structures with PBEsol, and then, with r²SCAN, the best at each charge that the defect held. A relaxation stops, often at its first step in the second functional, once it is predicted to gain under 4 meV more in the first or 8 meV in the second, and that gain is counted. One that runs out of steps may have up to 50 meV left. The size correction (after Kumagai and Oba) uses a static permittivity of 6.2 to 6.8 by axis.", "An electron that might trap itself beside it wasn't sought. Only the nearest neighbours are listed, so longer bonds may be left out.", "The remaining notes are on the crystal's structure and ground state.", "The measured crystal that matches it was made under high pressure, and may be only metastable at normal pressure.", "A real form can lie above another if it is made at high pressure or temperature. DFT can also misrank two forms, as r²SCAN puts rutile above anatase, and hcp Co above bcc.", "The gap in r²SCAN is typically 20 to 30% too narrow, by our tests."], "caution": "Some of these results are doubtful; see the notes after them.", "values": {"stable_charges": null, "transition_levels": null, "formation_energy_with_fermi_level_at_valence_band_top_eV": null, "formation_energy_with_fermi_level_in_mid_gap_eV": null}, "structure": {"cell": {"a": 10.279, "b": 6.657, "c": 5.064}, "sites": [["Zn", "8d", 0.156, 0.0004, 0.1755], ["Si", "4c", 0.4079, 0.25, 0.1767], ["O", "4c", 0.0606, 0.25, 0.2383], ["O", "4c", 0.3878, 0.25, 0.8567], ["O", "8d", 0.1629, 0.5497, 0.795]], "relaxed_in": "r²SCAN", "starting_structure": "a measured one from the Crystallography Open Database"}, "ground_state": {"method": "r²SCAN", "program": "our DFT code", "energy_above_hull_meV_per_atom": 14, "magnetic_order": "none"}, "notes_on_the_results": {"notes": ["The band edges are HSE06's, by our DFT code, 4.7 eV apart. Aligned by the mean electrostatic potential, HSE06's valence-band top lies 0.92 eV below r²SCAN's, and its conduction-band bottom 0.41 eV above r²SCAN's, whose gap is 3.37 eV with the supercell's settings. Unless it is said below, a deep level stays put while those edges move, so its depth changes by that edge's shift.", "The defect's levels aren't settled, since at a charge of −2 a run didn't finish or didn't settle.", "The study goes on without counting those runs of the defect, so none of the numbers below is settled. As the Fermi level rises through the gap, the defect's charge goes from +1 to 0. (+1/0) lies 1.35 eV above the valence-band top and 3.36 eV below the conduction-band bottom.", "At a charge of 0, with two unpaired electrons and 89% of the atoms' spin on one Ni, it has 4 O at 1.95 to 1.98 Å, where Zn had 4 O at 1.96 to 1.98 Å. At a charge of +1, with three unpaired electrons and 69% of the atoms' spin on one Ni, it has 4 O at 1.86 to 1.89 Å, where Zn had 4 O at 1.96 to 1.98 Å.", "Formation energy, not settled: 0.61 eV with the Fermi level in mid-gap (−0.74 eV at the valence-band top and 0.61 eV at the conduction-band bottom), under the conditions of growth that favour the defect most, with chemical potentials, counted from the elements at 0 K, of 0.00 eV for Ni and −1.00 eV for Zn, in equilibrium with solid SiO₂ from the Materials Project and solid NiO from the Materials Project. Where the energy is below zero, the defect would form until it had moved the Fermi level.", "At a charge of +1 the defect can capture an electron from the conduction-band bottom, which frees 3.36 eV. Its luminescence isn't settled, since its levels aren't, so these numbers are only for information. The atoms then move, by 2.4 amu^½ Å in mass-weighted distance, and give 0.91 eV to phonons, so the emission peaks at 2.45 eV. Of that relaxation, 0.31 eV is the correction for the cell's size, mostly for the ions' polarisation beyond it. The motion and its forces are only those within the cell. By the forces that set off that motion, the phonons' mean energy is 83 meV, and so the Huang–Rhys factor is 11. That makes the band 0.65 eV wide at half its height in the cold, and 0.67 eV at 300 K. The two states' parabolas cross 1.6 eV up, which is the classical barrier to capture without light. Any error in HSE06's gap passes into these energies.", "At a charge of −2 at least one starting structure didn't settle, or rearranged the whole cell, and is left out. Where Ni has a partly filled d or f shell, its levels are less sure, since r²SCAN misplaces such a shell. At a charge of +2 a state with two unpaired electrons lay lowest in PBEsol, but had some of its charge in a band. So the one that was kept, with no unpaired electrons, may be an excited state, and that charge more stable than it seems.", "The remaining notes are on the crystal's structure and ground state.", "The crystal lies 14 meV per atom above another structure of this formula, a measured one (COD 9007627) in space group R-3."]}, "run_times": {"this_property": ["Our DFT code, r²SCAN single point (28 atoms, 36 k-points): 15 s on 4 vCPUs (AMD EPYC).", "Our DFT code, HSE06 single point (28 atoms, 18 k-points): 49 s on 16 vCPUs (AMD EPYC).", "Our DFT code, r²SCAN single point with band energies (28 atoms, 64 k-points, bands at 4 k-points): 20 s on 4 vCPUs (AMD EPYC).", "Our DFT code, r²SCAN DFPT Γ-point phonons, permittivity and Born charges with their ground state (28 atoms, 36 k-points, further k-points of its own for the field's response): 82 s on 16 vCPUs (AMD EPYC).", "pydefect, finite-size charge corrections, 27 runs: 2 to 4 s each on 4 vCPUs (AMD EPYC), summing to 75 s.", "Its runs, timed or not, include those on the perfect crystal, and any on an element, but not those behind its hull of competing phases."]}}